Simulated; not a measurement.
{"property": "adsorption energy", "adsorbate": "COS", "adsorbate_name": "carbonyl sulfide", "adsorbate_formula": "COS", "surface": "α-quartz SiO₂(0001) with 9.7 geminal silanols per nm²", "series": ["Adsorption of COS on hydroxylated SiO₂, changing its form and face"], "definition": "The energy of the slab with one adsorbate, less those of the relaxed clean slab and the free adsorbate, so that a negative one means binding. It has no zero-point, thermal or spin–orbit term.", "method": "Plane-wave PAW DFT, with a dipole correction and Gaussian smearing of 0.01 eV, extrapolated to none. r²SCAN+rVV10 relaxed the slabs at a cutoff of 570 eV with the Γ point. rev-vdW-DF2, RPBE-D3, HSE06-D3 and ωB97M-V are self-consistent single points on those structures, at 510 eV (570 for ωB97M-V). D3 is the dftd3 library's, with zero damping for RPBE and Becke–Johnson damping for HSE06. The free adsorbate is in a box, at Γ. The DFT code's cutoffs are the middle of a smooth edge, and its single points have its search for lower electronic states. The slab's runs have no spin, and that with the adsorbate was tested for a magnetic state.", "slab": "The slab was cut from the bulk crystal, with five planes of Si. Its lowest layers are held at the bulk's places, and their cut bonds are capped with OH. Its top was annealed with the learned potential PET-MAD-S 1.6, and r²SCAN+rVV10 then chose among several forms. Its cell has 35 Si, 84 O and 28 H, and one adsorbate on one side, which is 0.70 per nm².", "search": "The learned potential PET-MAD with D3 proposed poses from 80 starts and 24 further moves. DFT took a few steps in 10 trials, and went on to relax 4. The search was for the whole molecule, and didn't look for its reactions, whose products may lie much lower. Starts were put in contact, so a barrier may lie between the gas and a structure here.", "known_errors": "Against 14 measured energies of small molecules on hydroxylated silica, r²SCAN+rVV10 failed our check. It missed them by 0.51 eV on average (95% of their mean), mostly binding too strongly, and changes between like cases by 0.30 eV (326%). The other methods' errors in the energies were 83% in rev-vdW-DF2, 78% in RPBE-D3, 101% in HSE06-D3 and 93% in ωB97M-V. All but one of those cases set a powder against the best site of a small patch of glass, which has deep hollows and strained Si. They leave out additions across a Si–O bond, by a rule made after the first results. On quartz, the one crystal, r²SCAN+rVV10's error was 5%. In 76 adsorptions of molecules on silicon and, less often, its oxide and nitride, mostly weak ones, the mean differences from our values corrected to CCSD(T) were 8% (0.05 eV) for r²SCAN+rVV10, 10% for rev-vdW-DF2, 12% for ωB97M-V, 15% for RPBE-D3 and 17% for HSE06-D3. In 70 random cases, two searches that were at least as thorough as this one differed by over 0.05 eV in five (by up to 1.2 eV, or about 50%), and in a sixth only one of them found a minimum with the molecule whole. So a lower structure is missed in a few per cent or more. In 25 cases, 1.3 to 2 times the area moved the energy by 0.02 eV on average (1%), and 0.19 at most. In 27 cases on nine crystalline faces, a slab half as thick again moved it by 0.01 eV on average (1%) and 0.08 at most, but on rutile TiO₂(110) the thickness moved it by up to 0.3 eV (12%).", "adsorption_energy_eV": {"r²SCAN+rVV10": -0.26, "rev-vdW-DF2": -0.19, "RPBE-D3": -0.2, "HSE06-D3": -0.23, "ωB97M-V": -0.25}, "agreement": "The 5 functionals agree on the sign. They span 0.07 eV, or 27% of r²SCAN+rVV10's value.", "in_r²SCAN+rVV10": {"geometry": {"about": "A bond here is a distance within 0.4 Å of the sum of two covalent radii, or 0.3 Å with H.", "binding": "No atom of it is within bonding distance of the surface, and it has no ordinary hydrogen bond.", "pair_that_comes_nearest_to_a_bond_ang": {"adsorbate O to surface Si": 3.34}, "height_of_its_lowest_O_over_the_outermost_O_ang": 1.59, "its_most_changed_bonds_free_and_adsorbed_ang": {"S–C": [[1.557, 1.553]], "C–O": [[1.158, 1.16]]}, "largest_move_in_the_slab_but_for_H_ang": {"O": 0.04}, "shortest_distance_to_its_periodic_images_ang": 11.05}, "parts_of_the_energy_eV": {"straining_the_slab": 0.01, "straining_the_adsorbate": 0.0, "joining_the_two_in_those_shapes": -0.27}, "rVV10's_term_within_the_whole_eV": -0.14, "bader_charges_e": {"net_on_the_adsorbate's_atoms": 0.0}, "dipole_of_the_free_adsorbate_debye": 0.8, "shift_of_the_vacuum_level_on_adsorption_eV": -0.17, "vibrations": {"about": "Harmonic and unscaled. The slab is fixed. Modes against the surface are rough, and those under 100 cm⁻¹ aren't listed.", "free_per_cm": [2116, 891, 528, 527], "adsorbed_per_cm": [2102, 898, 526, 523], "change_of_zero_point_energy_on_adsorption_eV": 0.01}, "structure": {"about": "In Å, from the slab's nearest atom, with z along the outward normal.", "cell_ang": [[12.878, 0.0, 0.0], [-6.439, 11.153, 0.0], [0.0, 0.0, 26.0]], "adsorbate": ["O -2.19 0.21 1.53", "C -2.84 0.81 2.28", "S -3.71 1.63 3.28"], "nearest_atoms_of_the_slab": ["H 0.00 0.00 0.00", "H -1.27 -1.96 0.10", "H -2.22 2.80 0.03", "H -4.61 1.56 -0.08", "O -2.77 -0.20 -1.45", "O -0.31 -1.78 0.08", "O -4.93 -0.19 0.06", "O 0.42 0.85 -0.23", "O -1.27 2.99 0.07", "O -4.19 2.43 -0.26", "O -3.29 -2.35 -0.23", "Si -4.01 -1.10 -0.95", "Si -0.33 2.09 -0.94"]}}, "orbital_levels_from_the_vacuum_eV": {"about": "A thin slab's edges differ from a thick crystal's, and may be those of either face. An empty level within 1.2 eV of the vacuum is left out.", "r²SCAN+rVV10": {"clean_slab_over_the_whole_zone": {"highest_filled": -8.37, "lowest_empty": -1.91}, "free_adsorbate": {"highest_filled": -7.72, "lowest_empty": -1.66}, "with_the_adsorbate_on_the_mesh": {"highest_filled": -7.76, "lowest_empty": -1.8, "shares_of_those_on_the_adsorbate": [0.95, 0.86]}}, "HSE06": {"clean_slab_over_the_whole_zone": {"highest_filled": -9.29, "lowest_empty": -1.64}, "free_adsorbate": {"highest_filled": -8.29, "lowest_empty": -1.34}, "with_the_adsorbate_on_the_mesh": {"highest_filled": -8.3, "lowest_empty": -1.48, "shares_of_those_on_the_adsorbate": [0.97, 0.17]}}}, "runs_below": "They are those on the slab with its adsorbate, and any that ran out of memory. The references' had like inputs, and are left out with their warnings. The first steps were stopped after six on purpose, which the DFT code can call a failure.", "run_times": ["search for poses with the learned potential PET-MAD-S 1.6.0 and D3 (150 atoms): 1,373 s on 16 vCPUs (AMD EPYC).", "r²SCAN+rVV10 first steps from several poses in the DFT code, 3 runs (150 atoms): 178 to 674 s each on 8 vCPUs (Intel Xeon).", "r²SCAN+rVV10 relaxation, 4 runs (150 atoms): 32 to 72 s each on 8 vCPUs (AMD EPYC, Intel Xeon).", "r²SCAN+rVV10 forces at displaced structures, for vibrations, in the DFT code (150 atoms): 326 s on 8 vCPUs (AMD EPYC).", "r²SCAN+rVV10 single point, 2 runs (150 atoms): 87 to 121 s each on 8 vCPUs (AMD EPYC).", "rev-vdW-DF2 and RPBE single points (150 atoms): 30 s on 8 vCPUs (AMD EPYC).", "HSE06 single point (150 atoms): 283 s on 8 vCPUs (AMD EPYC).", "ωB97M-V single point (150 atoms): 1,075 s on 8 vCPUs (Intel Xeon)."]}